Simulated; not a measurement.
{"formula": "FeRhPdZn", "space_group": "F-43m", "property": "relaxed structure and formation energy", "method": {"name": "r²SCAN", "program": "dft", "known_error": "On magnetic metals in our tests, it missed measured formation enthalpies by 0.08 eV per atom and volumes by 2% on average. Its competing phases and elements may have used any of our builds. Put on one zero, their energies agreed within 0.13 meV per atom in nine of ten, but about one magnetic run in fifty ended in another state."}, "notes": ["A learned potential took the relaxation's first steps, and DFT finished it. No distortion of lower symmetry was looked for, except any that an order of spins or orbitals brings, so the crystal may be unstable against one.", "The hull is built from a list of measured and predicted phases of these elements, in the same method. Most of those were relaxed by a learned potential and then loosely by DFT, which in a few left the potential's cell as it was.", "In our tests the cohesive energies of 22 transition metals missed by 0.4 eV per atom on average, and a compound carries its elements' errors in proportion.", "The states at the Fermi level are averaged over about 0.1 eV.", "Our list of phases has no other structure of this formula, so none was compared.", "r²SCAN puts the magnetic metals Cr, Fe and Co too low in energy beside many of their compounds, so one that has been made can seem unstable, most of all where that element is among its competing phases. In our tests, the formation energies of CoSb, Co₂P, Zr₂Co, HfCo₂, FeGe, FeSi and Cr₃Si lay about 0.1 to 0.2 eV per atom above measured ones, but those of Pt's alloys with Cr or Fe (CrPt₃, FePt, FePt₃ and Fe₃Pt) lay about as far below.", "r²SCAN can give a metal moments that are too large, or that the real one lacks, and can choose the wrong order."], "structure": {"cell": {"a": 6.011}, "sites": [["Fe", "4a", 0, 0, 0], ["Rh", "4c", 0.25, 0.25, 0.25], ["Pd", "4d", 0.75, 0.75, 0.75], ["Zn", "4b", 0.5, 0.5, 0.5]], "relaxed_in": "r²SCAN", "before_relaxation": {"source": "a calculated one from the Alexandria database", "space_group": "F-43m", "cell": {"a": 6.065}, "sites": [["Fe", "4a", 0, 0, 0], ["Rh", "4c", 0.25, 0.25, 0.25], ["Pd", "4d", 0.75, 0.75, 0.75], ["Zn", "4b", 0.5, 0.5, 0.5]]}}, "values": {"formation_energy_eV_per_atom": -0.36, "energy_above_hull_meV_per_atom": 57, "cohesive_energy_eV_per_atom": 4.28, "band_gap_eV": 0.0, "states_at_fermi_level_per_eV_per_atom": 0.65, "unenhanced_sommerfeld_coefficient_mJ_per_K2_per_mol_of_atoms": 1.53, "density_g_per_cm3": 10.11, "volume_Å3_per_atom": 13.57, "magnetic_order": "ferromagnetic", "kind_of_order_is_decided_in_this_method": true, "net_moment_μB_per_formula_unit": 4.14, "dimensions_of_bonding": 3, "is_polar": false, "nearest_neighbours_Å": {"Fe–Pd": 2.6, "Fe–Rh": 2.6, "Rh–Zn": 2.6}, "neighbours": {"Fe": "4 Rh at 2.60 Å, 4 Pd at 2.60 Å and 6 Zn at 3.01 Å", "Rh": "4 Fe at 2.60 Å, 4 Zn at 2.60 Å and 6 Pd at 3.01 Å", "Pd": "4 Fe at 2.60 Å, 4 Zn at 2.60 Å and 6 Rh at 3.01 Å", "Zn": "4 Rh at 2.60 Å, 4 Pd at 2.60 Å and 6 Fe at 3.01 Å"}, "lowest_mixture_of_other_formulas": [{"formula": "Fe3Rh4Zn", "space_group": "R-3m", "share_of_atoms": 0.364, "formation_energy_eV_per_atom": -0.339, "structure_is_by_analogy": true}, {"formula": "PdZn", "space_group": "P4/mmm", "share_of_atoms": 0.273, "formation_energy_eV_per_atom": -0.596, "structure_is_from": "the Materials Project"}, {"formula": "Fe5Rh3", "space_group": "Cmmm", "share_of_atoms": 0.182, "formation_energy_eV_per_atom": -0.212, "structure_is_from": "Alexandria"}, {"formula": "Pd5Zn3", "space_group": "Pbam", "share_of_atoms": 0.182, "formation_energy_eV_per_atom": -0.512, "structure_is_by_analogy": true}], "energy_above_that_mixture_meV_per_atom": 57}, "notes_on_the_results": {"notes": ["The formation energy is relative to ferromagnetic bcc Fe, fcc Rh, fcc Pd (ferromagnetic in r²SCAN, unlike the real metal; the moments lower that metal by about 10 meV per Pd atom) and hcp Zn."]}, "run_times": {"relaxation_and_ground_state": ["The learned potential PET-OMat, first guess at the structure, which DFT may not use (4 atoms): 9 s on 4 vCPUs (AMD EPYC).", "r²SCAN single point, 9 runs: from 3 s (4 atoms, 8×8×8 k-mesh, light settings) to 35 s (8 atoms, 810 k-points, spin-polarised) on 4 vCPUs (AMD EPYC), summing to 1.8 min.", "r²SCAN relaxation (4 atoms, 9×9×9 k-mesh, spin-polarised, 4 steps): 7 s on 4 vCPUs (AMD EPYC).", "r²SCAN relaxation, 2 runs (spin-polarised): 9 s (8 atoms, 360 k-points, 5 steps) and 17 s (4 atoms, 16×16×16 k-mesh, 4 steps) on 16 vCPUs.", "r²SCAN single point with band energies (4 atoms, 16×16×16 k-mesh, bands at 145 k-points, spin-polarised): 24 s on 4 vCPUs (AMD EPYC).", "Together these used 17 vCPU-minutes."]}}